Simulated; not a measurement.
{"formula": "Sr2Au4Sn3Ge", "space_group": "P-4m2", "property": "Mössbauer parameters", "of": {"nucleus": "197Au"}, "method": {"name": "r²SCAN", "program": "dft", "known_error": "Those of linear gold(I) were 11 to 38% too small, and those of square-planar gold(III) up to 1.9 mm/s off, most of all where the measured one is near zero."}, "notes": ["Spin–orbit coupling is left out, which can move the gradients at and beside Au and Sn. In our tests it moved some heavy elements' by next to nothing, and Bi's in Bi₂Se₃ by over half.", "The line was fitted to shifts from −1.47 to +2.45 mm/s, so one outside that range may be further off."], "caution": "Some of these results are doubtful; see the notes after them.", "values": {"sites": {"Au1": {"isomer_shift_mm_per_s": null, "quadrupole_splitting_mm_per_s": -0.81, "Vzz_1e21_V_per_m2": -7.64, "asymmetry": 0, "Vzz_axis": "along c"}, "Au2": {"isomer_shift_mm_per_s": null, "quadrupole_splitting_mm_per_s": -0.78, "Vzz_1e21_V_per_m2": -7.39, "asymmetry": 0, "Vzz_axis": "along c"}, "Au3": {"isomer_shift_mm_per_s": null, "quadrupole_splitting_mm_per_s": 0.45, "Vzz_1e21_V_per_m2": 4.22, "asymmetry": 0.16, "Vzz_axis": "at right angles to c"}}}, "structure": {"cell": {"a": 4.691, "c": 11.072}, "sites": [["Sr", "2g", 0, 0.5, 0.2472], ["Au", "1a", 0, 0, 0], ["Au", "1b", 0.5, 0.5, 0], ["Au", "2g", 0, 0.5, 0.6258], ["Sn", "1c", 0.5, 0.5, 0.5], ["Sn", "2g", 0, 0.5, 0.8683], ["Ge", "1d", 0, 0, 0.5]], "relaxed_in": "r²SCAN", "starting_structure": "a calculated one from the Alexandria database"}, "ground_state": {"method": "r²SCAN", "program": "dft", "energy_above_hull_meV_per_atom": 19, "magnetic_order": "none"}, "notes_on_the_results": {"notes": ["The parameters are for atoms at rest. Velocities are for the γ ray of 77.3 keV. The splitting has the sign of eQVzz, for the ground level's tabulated quadrupole moment Q of +547 mb (Stone, IAEA, INDC(NDS)-0833, 2021). A site's number counts its element's sites in the structure's order.", "At Au1 the isomer shift comes out as +2.58 mm/s.", "At Au2 the isomer shift comes out as +2.58 mm/s.", "At Au3 the isomer shift comes out as +3.54 mm/s.", "At Au3, a coarser mesh of k-points changes the quadrupole splitting by 0.06 mm/s.", "By Löwdin's projections in the DFT code, Au1's d orbitals hold 9.66 electrons, and dxy + dx²−y² − (dxz + dyz)/2 − dz² is +0.01, with z along the axis of Vzz; Au2's d orbitals hold 9.66 electrons, and dxy + dx²−y² − (dxz + dyz)/2 − dz² is +0.01, with z along the axis of Vzz; Au3's d orbitals hold 9.59 electrons, and dxy + dx²−y² − (dxz + dyz)/2 − dz² is 0.00, with z along the axis of Vzz. These counts move charge from anions to cations, so they compare only between sites with like neighbours, and to about 0.03 electron. A positive imbalance makes Vzz more positive, but uneven p orbitals, which aren't counted, often outweigh it.", "The isomer shift is against a source in Pt, from the density at the nucleus by a straight line that is fitted to the measured shifts of 12 sites. It misses those by nearly a fifth of their range, so the shift isn't given as a value."]}, "run_times": {"this_property": ["r²SCAN single point with electric field gradients (10 atoms, 1,620 k-points): 1.8 min on 4 vCPUs (Intel Xeon).", "r²SCAN single point with electric field gradients on a coarser k-mesh as a check (10 atoms, 768 k-points): 83 s on 4 vCPUs (Intel Xeon).", "r²SCAN single point (10 atoms, 384 k-points): 51 s on 4 vCPUs (AMD EPYC).", "Together these used 16 vCPU-minutes."]}}